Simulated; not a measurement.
{"formula": "BiCdPuO6", "space_group": "P-31c", "property": "Bader charges", "method": {"name": "r²SCAN+U (U = 1 eV on Pu), with Bader's analysis of the density", "program": "our DFT code", "known_error": "In our tests on over 100 crystals, our DFT code's and VASP's mean charges of an element differed by 0.01 e in the median, and by about 0.3 e at most, in perchlorates, where our DFT code's match a calculation with all the electrons."}, "notes": ["A Bader charge is not an oxidation state: in a salt it's usually smaller, and in an alloy it also counts how the atoms share the space.", "Our own script averages the atoms' charges, and gives any maximum of the density on a bond between two like atoms of a non-metal or metalloid to those atoms.", "The values leave out spin–orbit coupling.", "The remaining notes are on the crystal's structure and ground state.", "With spin–orbit coupling a gap in r²SCAN+U is usually too narrow, so it needn't be nearer the real one than the gap without.", "r²SCAN+U can choose the wrong magnetic order, or give one to a crystal that really has none."], "caution": "The crystal's structure or ground state is in some doubt; see the notes after the results.", "structure": {"cell": {"a": 5.792, "c": 9.048}, "sites": [["Bi", "2c", "1/3", "2/3", 0.25], ["Cd", "2b", 0, 0, 0], ["Pu", "2d", "2/3", "1/3", 0.25], ["O", "12i", 0.0428, 0.3722, 0.6302]], "relaxed_in": "r²SCAN+U (U = 1 eV on Pu)", "starting_structure": "a calculated one from the Alexandria database"}, "values": {"mean_charges_e": {"Bi": 2.01, "Cd": 1.42, "Pu": 2.72, "O": -1.03}, "mean_basin_volumes_Å3": {"Bi": 18.1, "Cd": 15.6, "Pu": 13.2, "O": 14.1}}, "ground_state": {"method": "r²SCAN+U", "program": "our DFT code", "energy_above_hull_meV_per_atom": 179, "magnetic_order": "antiferromagnetic"}, "notes_on_the_results": {"notes": ["The remaining notes are on the crystal's structure and ground state.", "The ground state's moments on plutonium are the spins alone, without the orbital moments that spin–orbit coupling brings. The real moments on plutonium, and their order, may be quite different, or they may vanish.", "The ground state's band edges weren't searched for again with spin–orbit coupling, so its gap with that may be too wide."]}, "run_times": {"this_property": ["Our DFT code, r²SCAN+U single point with Bader charges (36 atoms, 96 k-points, spin-polarised): 1.7 min on 16 vCPUs (AMD EPYC)."]}}